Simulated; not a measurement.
{"material": "amorphous Ga₀.₉Si₀.₁O₁.₅₅ on monolayer MoTe₂", "family": "amorphous insulators on monolayer channels", "design": {"channel": "MoTe2", "host": "Ga", "guest": "Si", "share": 0.1, "nitrogen": 0}, "what": "one periodic stack of amorphous Ga₀.₉Si₀.₁O₁.₅₅ and monolayer MoTe₂, with two interfaces", "formula": "Ga60Mo12H8O108Si7Te24", "method": "A stack is periodic, with one perfect trigonal prismatic sheet of 12 formula units between the two faces of a film of the insulator. The film was melted and quenched alone by the learned potential PET-MAD, with every mass set to 25 u, and four hydrogens on each face, which extra anions balance (two H₂O in an oxide). Restraints kept it within 21 Å, the anions apart, and each hydrogen on an anion near its face. That potential, with D3's dispersion, laid the sheet on the film and set the stack's height. Then r²SCAN+rVV10 relaxed its atoms for up to about eight steps at Γ, and r²SCAN at one other k-point lined up the sheet and the film's middle by the potentials at their atoms. The insulator's edges are medians over 6 cells of the glass alone, which PET-MAD quenched and r²SCAN relaxed. They are from PBE0 with 1/ε∞ of exact exchange, in one snapshot of PET-MAD's zero-point and 300 K vibrations. The sheet is cut from the 2H crystal, as r²SCAN+rVV10 relaxes that. Its edges are the free sheet's in HSE06, each moved as spin–orbit coupling moves r²SCAN's. The code is our DFT code, but for the crystal, the spin–orbit shifts and the glass's ε∞, which are VASP's.", "check_against_measurements": {"summary": "This method failed its check, against 20 barriers for holes by photoemission on MoS₂ and WS₂ of one or more layers. A change of insulator was 1.31 eV off (root mean square), where 0.5 was allowed and predicting no change gives 1.28. The values were 1.0 eV off, and the worst, one each of TiO₂ and ZnO, 2.5 eV. Three changes of channel on silica were 0.95 eV off, against 0.57. Six conduction edges by internal photoemission were from 0.4 eV too low to 1.4 eV too high. These figures are from before hydrogen was tethered to the anions in the melt. The channel's gap, which the barrier for electrons subtracts, is unchecked, as are the density, the permittivity and the bonds.", "properties": {}}, "caveats": ["The barriers rest on the dipoles of the film's faces, which the potential and the assumed amount of hydrogen set, and the standard errors leave that out. The potential feels no long-range field, and nothing keeps a film unpolarised. So a stack's barriers are for the film's middle, between faces whose own can differ by 2 eV. An insulator that is grown on a sheet may meet it quite differently, and its screening of the sheet's gap isn't included.", "A stack has a gap if r²SCAN gives it over 0.3 eV at its one k-point. The others are averaged in, and the mean is unsound if they are the majority.", "By our own rule, a cell is partly crystallised if its cations' strongest Bragg peak is over half a perfect crystal's. Glassy ones have 0.15 to 0.4 of it, and some lie between.", "The hybrid's gaps of these glasses can miss those of real films by about 2 eV either way. Silica's is 9.9 eV against a measured 8.9 (Afanas'ev and Stesmans, 2000).", "The quick quench leaves defects in some films, such as molecules of water, or silicon with under four anions."], "this_stack": {"electron_barrier_ev": -0.341, "hole_barrier_ev": 4.132, "r2scan_gap_at_one_k_point_ev": 0.7}, "mean_of_all_stacks": {"electron_barrier_ev": -0.039, "hole_barrier_ev": 3.83, "percent_with_a_gap": 93.75}, "partly_crystallised": false, "strongest_bragg_peak_of_the_cations": 0.252, "closest_pair_across_without_hydrogen": {"atoms": "Te–O", "angstrom": 2.96}, "hydrogens_on_no_anion": 0, "oxygens_with_two_or_more_hydrogens": 0, "silicons_with_under_four_anions": 0, "quench_ps": 15.3, "structure_from_learned_potential": {"lattice_angstrom": [[12.271, 0.0, 0.0], [-6.135, 10.627, 0.0], [0.0, 0.0, 26.766]], "sites_fractional": [["Mo", 0.1394, 0.6605, 0.0574], ["Te", 0.8059, 0.3275, 0.9906], ["Te", 0.8066, 0.328, 0.1248], ["Mo", 0.3059, 0.9943, 0.0571], ["Te", 0.9726, 0.6607, 0.9906], ["Te", 0.9733, 0.6611, 0.1247], ["Mo", 0.138, 0.1602, 0.0563], ["Te", 0.8064, 0.8284, 0.9908], ["Te", 0.8066, 0.8276, 0.1254], ["Mo", 0.3035, 0.4942, 0.0562], ["Te", 0.9711, 0.1602, 0.9899], ["Te", 0.9734, 0.1614, 0.1244], ["Mo", 0.4727, 0.8298, 0.057], ["Te", 0.1381, 0.494, 0.9893], ["Te", 0.1398, 0.4945, 0.1248], ["Mo", 0.4718, 0.3285, 0.0571], ["Te", 0.1392, 0.9931, 0.9896], ["Te", 0.1399, 0.9952, 0.1245], ["Mo", 0.6406, 0.6616, 0.0579], ["Te", 0.3054, 0.3274, 0.9893], ["Te", 0.3027, 0.3283, 0.1225], ["Mo", 0.8058, 0.9945, 0.058], ["Te", 0.4737, 0.6613, 0.9912], ["Te", 0.4708, 0.6616, 0.1229], ["Mo", 0.6392, 0.1611, 0.0577], ["Te", 0.3049, 0.8268, 0.9903], ["Te", 0.3058, 0.8279, 0.1244], ["Mo", 0.806, 0.4945, 0.0577], ["Te", 0.473, 0.1617, 0.9905], ["Te", 0.4716, 0.1619, 0.1244], ["Mo", 0.9731, 0.8279, 0.0577], ["Te", 0.6396, 0.4949, 0.9905], ["Te", 0.6383, 0.4938, 0.1248], ["Mo", 0.9733, 0.328, 0.0574], ["Te", 0.6408, 0.9955, 0.9905], ["Te", 0.6384, 0.9943, 0.125], ["Ga", 0.3616, 0.3552, 0.6029], ["O", 0.4268, 0.5133, 0.3125], ["Ga", 0.9398, 0.6632, 0.3047], ["O", 0.7858, 0.6621, 0.7819], ["O", 0.5653, 0.7871, 0.3076], ["O", 0.8795, 0.3895, 0.6552], ["O", 0.8405, 0.0535, 0.678], ["O", 0.2929, 0.1413, 0.3033], ["Ga", 0.4899, 0.7444, 0.2477], ["Si", 0.2342, 0.1537, 0.3556], ["Ga", 0.482, 0.4825, 0.2484], ["O", 0.0948, 0.5365, 0.797], ["O", 0.5815, 0.6084, 0.7132], ["Ga", 0.9196, 0.6957, 0.4815], ["O", 0.5917, 0.6473, 0.2264], ["O", 0.5712, 0.7015, 0.4987], ["Ga", 0.56, 0.6619, 0.3436], ["O", 0.1617, 0.4424, 0.6235], ["O", 0.0566, 0.0638, 0.6931], ["O", 0.617, 0.1904, 0.6462], ["O", 0.7559, 0.4086, 0.5791], ["Ga", 0.7365, 0.2551, 0.7774], ["Ga", 0.3173, 0.6054, 0.4564], ["O", 0.6313, 0.7027, 0.4049], ["O", 0.5061, 0.1381, 0.2606], ["O", 0.3507, 0.9685, 0.4455], ["O", 0.6724, 0.7728, 0.8013], ["O", 0.0741, 0.801, 0.4503], ["O", 0.642, 0.5473, 0.5299], ["O", 0.4206, 0.774, 0.4404], ["O", 0.4256, 0.2308, 0.7127], ["O", 0.4687, 0.9887, 0.9005], ["Ga", 0.7638, 0.2717, 0.6123], ["Ga", 0.0703, 0.2804, 0.3217], ["Ga", 0.8098, 0.7688, 0.3888], ["Ga", 0.1569, 0.7516, 0.5917], ["O", 0.1646, 0.5931, 0.4303], ["O", 0.0353, 0.297, 0.7236], ["O", 0.3084, 0.829, 0.6265], ["Ga", 0.4302, 0.2399, 0.2666], ["O", 0.9567, 0.7747, 0.3554], ["Ga", 0.5369, 0.7904, 0.8161], ["Ga", 0.3293, 0.1139, 0.5569], ["O", 0.3548, 0.9761, 0.5433], ["O", 0.722, 0.143, 0.7271], ["O", 0.8331, 0.6764, 0.6142], ["O", 0.5695, 0.4048, 0.2821], ["Ga", 0.1132, 0.8612, 0.3864], ["O", 0.9184, 0.9472, 0.6118], ["O", 0.2192, 0.9851, 0.7123], ["O", 0.9927, 0.1011, 0.5225], ["O", 0.0279, 0.5791, 0.3238], ["Ga", 0.8518, 0.1282, 0.5166], ["O", 0.6824, 0.0603, 0.2637], ["O", 0.4867, 0.9727, 0.3498], ["O", 0.6402, 0.7264, 0.6193], ["Si", 0.8019, 0.1553, 0.2951], ["Ga", 0.429, 0.1128, 0.7532], ["Ga", 0.2297, 0.1468, 0.7009], ["Ga", 0.3128, 0.5847, 0.587], ["O", 0.7512, 0.9529, 0.5176], ["Ga", 0.8733, 0.1376, 0.7389], ["Si", 0.6666, 0.4789, 0.3278], ["O", 0.2226, 0.1977, 0.7682], ["O", 0.8037, 0.4989, 0.3129], ["Ga", 0.2161, 0.8975, 0.4918], ["O", 0.5969, 0.1604, 0.4301], ["O", 0.5131, 0.9234, 0.7987], ["O", 0.6566, 0.9452, 0.4209], ["O", 0.4825, 0.4242, 0.4562], ["O", 0.284, 0.6153, 0.3289], ["O", 0.9441, 0.7179, 0.243], ["Ga", 0.4897, 0.0787, 0.4868], ["Ga", 0.4277, 0.6061, 0.7139], ["Ga", 0.4666, 0.0199, 0.8357], ["Ga", 0.6015, 0.3819, 0.5402], ["Ga", 0.1595, 0.1669, 0.507], ["O", 0.9831, 0.3968, 0.488], ["Si", 0.3019, 0.5235, 0.2921], ["O", 0.6914, 0.6225, 0.3281], ["O", 0.7675, 0.544, 0.6883], ["O", 0.5556, 0.8672, 0.7007], ["O", 0.7056, 0.3804, 0.4859], ["O", 0.5642, 0.1711, 0.7995], ["O", 0.8132, 0.2355, 0.5517], ["Ga", 0.0694, 0.0743, 0.798], ["O", 0.2425, 0.7806, 0.7586], ["Ga", 0.7256, 0.6765, 0.6684], ["O", 0.8345, 0.3704, 0.3986], ["Ga", 0.4497, 0.9079, 0.5701], ["Ga", 0.1632, 0.8833, 0.7695], ["O", 0.1926, 0.0321, 0.5102], ["Ga", 0.8237, 0.0086, 0.4047], ["Ga", 0.605, 0.0369, 0.6802], ["Ga", 0.4175, 0.841, 0.7411], ["O", 0.3566, 0.5832, 0.2368], ["O", 0.3282, 0.2871, 0.3813], ["O", 0.3945, 0.3277, 0.2204], ["O", 0.1195, 0.8708, 0.6131], ["O", 0.8814, 0.2433, 0.7976], ["Ga", 0.9616, 0.0146, 0.3061], ["O", 0.4436, 0.7518, 0.57], ["Ga", 0.3719, 0.8669, 0.4002], ["O", 0.9314, 0.1472, 0.2852], ["Ga", 0.5147, 0.9823, 0.2799], ["Ga", 0.8419, 0.5642, 0.7512], ["Ga", 0.8958, 0.4156, 0.3338], ["Ga", 0.05, 0.4877, 0.6487], ["Ga", 0.1642, 0.6261, 0.3633], ["Ga", 0.1747, 0.3614, 0.6825], ["O", 0.6124, 0.3927, 0.3762], ["O", 0.0924, 0.1353, 0.8625], ["O", 0.8408, 0.2991, 0.285], ["O", 0.4711, 0.4723, 0.8089], ["O", 0.779, 0.1238, 0.3554], ["Ga", 0.8487, 0.5365, 0.6296], ["O", 0.4896, 0.2099, 0.5248], ["O", 0.5501, 0.9768, 0.5106], ["O", 0.4922, 0.7732, 0.8812], ["O", 0.8836, 0.9124, 0.437], ["O", 0.1722, 0.3594, 0.8245], ["O", 0.1874, 0.386, 0.2807], ["Ga", 0.586, 0.8586, 0.4809], ["O", 0.1828, 0.7468, 0.5248], ["O", 0.5178, 0.3629, 0.6076], ["O", 0.4084, 0.5081, 0.5764], ["Ga", 0.6287, 0.0608, 0.389], ["Ga", 0.6127, 0.6006, 0.782], ["O", 0.0279, 0.3668, 0.3651], ["O", 0.9468, 0.5763, 0.5095], ["O", 0.238, 0.56, 0.5202], ["O", 0.3205, 0.0078, 0.8038], ["Si", 0.9182, 0.981, 0.6699], ["Ga", 0.2843, 0.9493, 0.6569], ["O", 0.925, 0.813, 0.5275], ["Ga", 0.6131, 0.5913, 0.4604], ["O", 0.2959, 0.4499, 0.7303], ["O", 0.1387, 0.5757, 0.7019], ["Ga", 0.8867, 0.9299, 0.5056], ["Ga", 0.9476, 0.323, 0.4261], ["O", 0.2178, 0.2903, 0.462], ["Ga", 0.8449, 0.8418, 0.7725], ["O", 0.0158, 0.6799, 0.7499], ["O", 0.8342, 0.9189, 0.3476], ["Ga", 0.0451, 0.3729, 0.7878], ["Si", 0.3458, 0.3762, 0.4306], ["O", 0.4384, 0.9973, 0.7071], ["O", 0.024, 0.5979, 0.61], ["O", 0.1871, 0.0289, 0.3879], ["O", 0.5843, 0.9683, 0.6155], ["O", 0.444, 0.8603, 0.234], ["Ga", 0.499, 0.2388, 0.6513], ["O", 0.2741, 0.2319, 0.5586], ["O", 0.4134, 0.692, 0.7679], ["Ga", 0.8457, 0.4003, 0.5184], ["Ga", 0.3116, 0.3721, 0.7868], ["O", 0.7893, 0.4174, 0.7803], ["Si", 0.1206, 0.6337, 0.7524], ["O", 0.3887, 0.6465, 0.6542], ["O", 0.3462, 0.5053, 0.4158], ["O", 0.8413, 0.8373, 0.7004], ["Ga", 0.9601, 0.8313, 0.5958], ["O", 0.2206, 0.8004, 0.3659], ["Ga", 0.5744, 0.6351, 0.5613], ["O", 0.0326, 0.9065, 0.7921], ["O", 0.3465, 0.1054, 0.6265], ["O", 0.7866, 0.6458, 0.4395], ["Ga", 0.1011, 0.5803, 0.4958], ["O", 0.9036, 0.0218, 0.779], ["O", 0.2604, 0.2841, 0.6583], ["O", 0.0978, 0.1516, 0.3433], ["O", 0.0321, 0.97, 0.2578], ["Ga", 0.5378, 0.7983, 0.6352], ["Ga", 0.677, 0.3347, 0.4213], ["O", 0.8807, 0.1581, 0.4461], ["H", 0.5889, 0.1872, 0.2459], ["H", 0.6737, 0.6803, 0.2418], ["H", 0.9791, 0.8089, 0.2443], ["H", 0.1226, 0.0241, 0.2606], ["H", 0.4747, 0.9121, 0.9007], ["H", 0.1566, 0.1257, 0.8793], ["H", 0.4859, 0.6986, 0.8958], ["H", 0.1391, 0.2817, 0.8455]]}, "structure_after_r2scan": {"lattice_angstrom": [[12.271, 0.0, 0.0], [-6.135, 10.627, 0.0], [0.0, 0.0, 26.766]], "sites_fractional": [["Mo", 0.128, 0.6816, 0.0593], ["Te", 0.7924, 0.3489, 0.9909], ["Te", 0.7913, 0.3493, 0.1273], ["Mo", 0.288, 0.0121, 0.0585], ["Te", 0.9583, 0.6824, 0.9931], ["Te", 0.9579, 0.6815, 0.1246], ["Mo", 0.1276, 0.1833, 0.0589], ["Te", 0.7915, 0.8494, 0.9918], ["Te", 0.7932, 0.8489, 0.1284], ["Mo", 0.2855, 0.5115, 0.0595], ["Te", 0.9567, 0.182, 0.9937], ["Te", 0.959, 0.1832, 0.126], ["Mo", 0.4582, 0.8564, 0.0593], ["Te", 0.1238, 0.5151, 0.9912], ["Te", 0.1243, 0.516, 0.1281], ["Mo", 0.4561, 0.3522, 0.0587], ["Te", 0.1242, 0.0158, 0.9913], ["Te", 0.1258, 0.0169, 0.1265], ["Mo", 0.6314, 0.6829, 0.0601], ["Te", 0.2901, 0.3498, 0.9908], ["Te", 0.2897, 0.3498, 0.1265], ["Mo", 0.789, 0.0119, 0.0605], ["Te", 0.4587, 0.6824, 0.9961], ["Te", 0.4596, 0.6863, 0.1239], ["Mo", 0.6291, 0.1835, 0.0589], ["Te", 0.2896, 0.8474, 0.9914], ["Te", 0.2904, 0.8499, 0.1273], ["Mo", 0.7883, 0.5113, 0.0586], ["Te", 0.4583, 0.1829, 0.9927], ["Te", 0.4574, 0.1826, 0.1243], ["Mo", 0.9579, 0.8524, 0.0593], ["Te", 0.6247, 0.5161, 0.9913], ["Te", 0.6243, 0.5126, 0.1263], ["Mo", 0.958, 0.3528, 0.0597], ["Te", 0.6287, 0.017, 0.9923], ["Te", 0.6249, 0.0175, 0.1275], ["Ga", 0.3653, 0.3514, 0.6023], ["O", 0.4317, 0.5075, 0.3155], ["Ga", 0.939, 0.6547, 0.3053], ["O", 0.7893, 0.6584, 0.7801], ["O", 0.5691, 0.783, 0.3066], ["O", 0.8838, 0.3867, 0.6547], ["O", 0.8432, 0.0497, 0.6772], ["O", 0.3111, 0.136, 0.3079], ["Ga", 0.4983, 0.7389, 0.245], ["Si", 0.2408, 0.1477, 0.3561], ["Ga", 0.4776, 0.4777, 0.2468], ["O", 0.0935, 0.5333, 0.7955], ["O", 0.5853, 0.6074, 0.7123], ["Ga", 0.923, 0.6918, 0.4812], ["O", 0.5938, 0.6439, 0.2273], ["O", 0.5719, 0.6961, 0.498], ["Ga", 0.5664, 0.6594, 0.3422], ["O", 0.1649, 0.438, 0.623], ["O", 0.0603, 0.0622, 0.6907], ["O", 0.6216, 0.1873, 0.6461], ["O", 0.7591, 0.4045, 0.5787], ["Ga", 0.7402, 0.2493, 0.7773], ["Ga", 0.3205, 0.6027, 0.4568], ["O", 0.6343, 0.6984, 0.4047], ["O", 0.5133, 0.1339, 0.26], ["O", 0.3553, 0.9644, 0.4451], ["O", 0.677, 0.772, 0.799], ["O", 0.0772, 0.7958, 0.4499], ["O", 0.6464, 0.5444, 0.5296], ["O", 0.423, 0.7713, 0.441], ["O", 0.4299, 0.2279, 0.7119], ["O", 0.4659, 0.9922, 0.9006], ["Ga", 0.7678, 0.2685, 0.6119], ["Ga", 0.0744, 0.2729, 0.3224], ["Ga", 0.8124, 0.7627, 0.388], ["Ga", 0.1609, 0.7487, 0.5911], ["O", 0.1678, 0.5901, 0.4305], ["O", 0.0386, 0.2938, 0.7226], ["O", 0.3123, 0.8255, 0.626], ["Ga", 0.436, 0.2358, 0.2659], ["O", 0.96, 0.7688, 0.3556], ["Ga", 0.5425, 0.7905, 0.8164], ["Ga", 0.333, 0.1089, 0.5565], ["O", 0.359, 0.9716, 0.5425], ["O", 0.7245, 0.1367, 0.7269], ["O", 0.8387, 0.6743, 0.6142], ["O", 0.573, 0.4035, 0.2806], ["Ga", 0.1165, 0.8568, 0.3858], ["O", 0.9196, 0.9424, 0.6107], ["O", 0.2214, 0.9825, 0.7107], ["O", 0.9943, 0.0948, 0.5226], ["O", 0.0298, 0.5733, 0.3252], ["Ga", 0.8526, 0.1211, 0.517], ["O", 0.6862, 0.0509, 0.2645], ["O", 0.491, 0.969, 0.3492], ["O", 0.6427, 0.7217, 0.6186], ["Si", 0.8059, 0.1485, 0.2949], ["Ga", 0.4372, 0.1128, 0.7524], ["Ga", 0.2322, 0.1437, 0.7006], ["Ga", 0.3155, 0.5795, 0.5866], ["O", 0.7524, 0.9457, 0.5179], ["Ga", 0.8776, 0.1334, 0.7383], ["Si", 0.6678, 0.4734, 0.327], ["O", 0.2245, 0.1944, 0.7673], ["O", 0.8048, 0.49, 0.3144], ["Ga", 0.2198, 0.8932, 0.4909], ["O", 0.6018, 0.1562, 0.4299], ["O", 0.5137, 0.9208, 0.798], ["O", 0.6591, 0.9402, 0.4206], ["O", 0.4847, 0.4202, 0.4571], ["O", 0.2903, 0.6135, 0.3304], ["O", 0.9316, 0.7001, 0.2434], ["Ga", 0.4941, 0.0749, 0.486], ["Ga", 0.4305, 0.603, 0.714], ["Ga", 0.4696, 0.0186, 0.8359], ["Ga", 0.6043, 0.3784, 0.539], ["Ga", 0.1612, 0.1607, 0.5077], ["O", 0.9854, 0.3936, 0.4875], ["Si", 0.3084, 0.5193, 0.2948], ["O", 0.6985, 0.6193, 0.3294], ["O", 0.7649, 0.5363, 0.6866], ["O", 0.5562, 0.8623, 0.7001], ["O", 0.7083, 0.376, 0.4851], ["O", 0.5697, 0.1687, 0.7989], ["O", 0.8168, 0.2309, 0.5517], ["Ga", 0.0737, 0.0706, 0.7992], ["O", 0.242, 0.7776, 0.7577], ["Ga", 0.7284, 0.6729, 0.6674], ["O", 0.837, 0.3643, 0.3988], ["Ga", 0.454, 0.9044, 0.5695], ["Ga", 0.1723, 0.8871, 0.7693], ["O", 0.196, 0.0272, 0.5099], ["Ga", 0.8261, 0.003, 0.4042], ["Ga", 0.6078, 0.0323, 0.6799], ["Ga", 0.4193, 0.8371, 0.7413], ["O", 0.3651, 0.573, 0.2391], ["O", 0.3267, 0.2815, 0.3834], ["O", 0.3861, 0.3185, 0.2234], ["O", 0.1248, 0.8691, 0.6123], ["O", 0.8855, 0.2395, 0.7966], ["Ga", 0.965, 0.0078, 0.3051], ["O", 0.4464, 0.7478, 0.5696], ["Ga", 0.3766, 0.864, 0.3989], ["O", 0.9359, 0.1418, 0.2856], ["Ga", 0.5176, 0.9764, 0.2783], ["Ga", 0.8417, 0.5576, 0.7492], ["Ga", 0.8992, 0.409, 0.3338], ["Ga", 0.0543, 0.4846, 0.6486], ["Ga", 0.1681, 0.6224, 0.3632], ["Ga", 0.1788, 0.3581, 0.682], ["O", 0.6121, 0.3876, 0.3759], ["O", 0.0948, 0.1372, 0.8615], ["O", 0.8431, 0.2919, 0.2856], ["O", 0.4753, 0.4697, 0.8068], ["O", 0.7843, 0.1182, 0.3558], ["Ga", 0.8521, 0.5331, 0.6288], ["O", 0.4926, 0.2058, 0.5241], ["O", 0.5555, 0.9742, 0.5106], ["O", 0.5071, 0.7854, 0.8815], ["O", 0.8839, 0.9058, 0.4372], ["O", 0.176, 0.3584, 0.8229], ["O", 0.1913, 0.3838, 0.2833], ["Ga", 0.5884, 0.854, 0.4803], ["O", 0.1856, 0.7431, 0.5243], ["O", 0.5217, 0.3596, 0.6067], ["O", 0.4112, 0.5034, 0.5752], ["Ga", 0.6327, 0.0564, 0.3881], ["Ga", 0.6168, 0.5998, 0.7811], ["O", 0.0307, 0.3585, 0.366], ["O", 0.9493, 0.5723, 0.5099], ["O", 0.2398, 0.5567, 0.5208], ["O", 0.326, 0.0084, 0.8021], ["Si", 0.921, 0.9773, 0.6688], ["Ga", 0.2894, 0.9466, 0.6566], ["O", 0.9293, 0.8087, 0.5273], ["Ga", 0.616, 0.5874, 0.4594], ["O", 0.2992, 0.4464, 0.7299], ["O", 0.1472, 0.5733, 0.7011], ["Ga", 0.8886, 0.9239, 0.5055], ["Ga", 0.9488, 0.3158, 0.4262], ["O", 0.2205, 0.288, 0.4646], ["Ga", 0.849, 0.8384, 0.7714], ["O", 0.0133, 0.6702, 0.7444], ["O", 0.839, 0.9144, 0.3478], ["Ga", 0.0481, 0.3706, 0.7868], ["Si", 0.3469, 0.3716, 0.4319], ["O", 0.4414, 0.9939, 0.7065], ["O", 0.0284, 0.5956, 0.6102], ["O", 0.1886, 0.0241, 0.3902], ["O", 0.5877, 0.9645, 0.6152], ["O", 0.4442, 0.8501, 0.2346], ["Ga", 0.5044, 0.2369, 0.6507], ["O", 0.2762, 0.2255, 0.5593], ["O", 0.4175, 0.6898, 0.768], ["Ga", 0.8483, 0.3964, 0.5176], ["Ga", 0.3149, 0.3683, 0.7865], ["O", 0.7909, 0.4111, 0.7779], ["Si", 0.1209, 0.63, 0.7506], ["O", 0.3918, 0.6408, 0.6535], ["O", 0.3475, 0.5006, 0.4172], ["O", 0.8452, 0.8341, 0.6993], ["Ga", 0.9651, 0.8289, 0.5955], ["O", 0.224, 0.7963, 0.366], ["Ga", 0.5774, 0.6311, 0.5604], ["O", 0.0379, 0.9032, 0.7913], ["O", 0.3547, 0.1017, 0.6256], ["O", 0.7895, 0.6407, 0.4395], ["Ga", 0.1035, 0.5767, 0.4953], ["O", 0.9092, 0.018, 0.7775], ["O", 0.2653, 0.2814, 0.658], ["O", 0.105, 0.1436, 0.3404], ["O", 0.0173, 0.9476, 0.2561], ["Ga", 0.5401, 0.7934, 0.6348], ["Ga", 0.6793, 0.3302, 0.4202], ["O", 0.8809, 0.1517, 0.4469], ["H", 0.5919, 0.1798, 0.2419], ["H", 0.6818, 0.6757, 0.2352], ["H", 0.9683, 0.7913, 0.2415], ["H", 0.0873, 0.0127, 0.2374], ["H", 0.4777, 0.9192, 0.9031], ["H", 0.1194, 0.1007, 0.8879], ["H", 0.5135, 0.724, 0.9017], ["H", 0.1437, 0.286, 0.8465]]}, "definitions": "The barrier for holes is the channel's valence edge less the insulator's, and that for electrons is the insulator's conduction edge less the channel's. By our own rule, the glass's valence edge passes over one filled level for every 20 anions, which in oxides usually puts it 0.2 to 0.7 eV under the highest, and with nitrogen can put it further. Its conduction edge passes over up to as many empty levels that are spread over fewer than ten atoms.", "run_times": ["r²SCAN and HSE06 on the channel in our DFT code, 2 runs (3 to 12 atoms): 17 to 235 s each on 16 vCPUs (AMD EPYC, Intel Xeon).", "melt, quench and vibrations of the glass with PET-MAD, 6 runs (125 atoms): 2,671 to 3,158 s each on 4 vCPUs (AMD EPYC).", "r²SCAN relaxation of the glass in our DFT code, 6 runs (125 atoms): 157 to 601 s each on 16 vCPUs (AMD EPYC, Intel Xeon).", "levels of the glass in our DFT code, once with HSE06 and twice with dielectric-dependent PBE0, 6 runs (125 atoms): 372 to 672 s each on 16 vCPUs (AMD EPYC).", "melt and quench of the film with PET-MAD, 16 runs (183 atoms): 2,686 to 5,617 s each on 4 vCPUs (AMD EPYC).", "relaxation of the sheet on the film with PET-MAD and D3, 16 runs (219 atoms): 542 to 863 s each on 4 vCPUs (AMD EPYC).", "r²SCAN+rVV10 relaxation of the stack in our DFT code, 16 runs (219 atoms): 113 to 386 s each on 16 vCPUs (AMD EPYC, Intel Xeon)."]}